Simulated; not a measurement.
{"formula": "LaMgAgAu", "space_group": "F-43m", "property": "optical response and colour of a metal", "method": {"name": "r²SCAN", "program": "dft", "known_error": "In our tests on 21 metals, its reflectance near 633 nm missed the measured one by 4 percentage points in the median, but by 19 to 28 in copper, TiN and AuAl₂, and in an earlier test by 38 in VN."}, "notes": ["The spectrum is that of independent particles, without local fields or spin–orbit coupling. The free electrons' damping isn't calculated, but taken as 0.1 eV. The transitions between bands are smeared by 0.1 eV, and their lifetimes, which would smooth peaks and dips, are left out.", "A reflectance is a flat surface's at normal incidence, and the colour is that of its mirror reflection in daylight. They and ε are means over polarisations. The film is free-standing and has that mean ε, and the sunlight is AM1.5G. The sphere is far smaller than the wavelength, and a value for a range is a mean over photon energy.", "r²SCAN puts the filled d bands of Ag and Au too high, so any transitions from them begin too low, in a true metal by some tenths of an eV. r²SCAN misplaces the f levels of La, so the transitions from or to them are unreliable.", "The lowest plasmon is taken as the first energy at which ε₁ rises through zero with an ε₂ under 2, or under 5 if that zero is sharp. The strongest peak of energy loss can lie far higher. Over 8 eV ε₁ often grazes zero, so the plasmon can be many eV wide, and another zero could have counted. Its energy hasn't been tested against measurement."], "structure": {"cell": {"a": 7.19}, "sites": [["La", "4a", 0, 0, 0], ["Mg", "4b", 0.5, 0.5, 0.5], ["Ag", "4c", 0.25, 0.25, 0.25], ["Au", "4d", 0.75, 0.75, 0.75]], "relaxed_in": "r²SCAN", "starting_structure": "a calculated one from the Alexandria database"}, "values": {"unscreened_plasma_energy_of_free_electrons_eV": 5.04, "lowest_plasmon_eV": 11.42, "interband_onset_eV": null, "reflectance_percent": {"450 nm": 44, "550 nm": 51, "633 nm": 67, "650 nm": 68}, "permittivity_at_633_nm": {"ε1": -9.0, "ε2": 9.2}, "interband_ε2": {"0.5 eV": 40, "0.75 eV": 32, "1 eV": 27, "1.25 eV": 23, "1.5 eV": 22, "2 eV": 8.4, "3 eV": 7.4, "5 eV": 6.1}, "plasmonic_quality_−ε1/ε2_at_633_nm": 0.97, "colour_CIELAB": {"L*": 78, "a*": 8, "b*": 9, "C*": 12}, "sunlight_absorbed_by_an_opaque_piece_percent": 37, "daylight_through_a_10_nm_film_percent": 44, "absorption_of_a_small_sphere_in_water_um2_per_um3": {"400 to 700 nm": 30, "700 to 1350 nm": 5.4}, "mean_interband_ε2_from_800_to_2500_nm": 28}, "ground_state": {"method": "r²SCAN", "program": "dft", "energy_above_hull_meV_per_atom": 59, "magnetic_order": "none"}, "notes_on_the_results": {"notes": ["The mean ε₁ first rises through zero at 3.56 eV, but with an ε₂ of 4.3 that is too damped to count as a plasmon. With such a loss a zero counts only if its width is under a fifth of its energy, and this one's width is 0.90 eV. The lowest zero that is sharp, or has little loss, is the plasmon at 11.42 eV.", "Up to 8 eV, the mean ε₂ of the transitions between bands has local peaks of 7.6 at 5.7 eV and 4.8 at 7.6 eV. It is already over 1 at 0.3 eV, the lowest energy that is looked at, so no onset is given. A clear window, in which it stays under 1 just above the plasmon, is looked for only where the plasmon lies under 5 eV.", "Between 0.5 and 5 eV, a small sphere of it in water absorbs with its most prominent peak at 3.44 eV, where its cross-section for each volume is 63 μm² per μm³ and ε is −1.2 + 4.7i. The sphere's plasmon needs ε₁ near −3.5 and a small ε₂."]}, "run_times": {"this_property": ["r²SCAN single point with independent-particle optics (4 atoms, 9×9×9 k-mesh, 70 bands, k·p interpolation between the k-points): 28 s on 4 vCPUs (AMD EPYC)."]}}